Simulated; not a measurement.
{"formula": "MgMn5Cl12", "space_group": "C2/m", "property": "band gap", "method": {"name": "HSE06, without phonons or spin–orbit coupling", "program": "dft"}, "notes": ["Whether the gap is direct is left open, since the calculated cell is nearly 3 copies of a smaller one, whose bands it folds together.", "Excitations within a partly filled d shell can absorb light far below this gap.", "The remaining notes are on the crystal's structure and ground state.", "r²SCAN+U+rVV10 can choose the wrong magnetic order, or give one to a crystal that really has none."], "caution": "The crystal's structure or ground state is in some doubt; see the notes after the results.", "structure": {"cell": {"a": 6.374, "b": 11.039, "c": 11.821, "beta": 100.35}, "sites": [["Mg", "2a", 0, 0, 0], ["Mn", "2d", 0, 0.5, 0.5], ["Mn", "4g", 0, 0.3333, 0], ["Mn", "4h", 0, 0.1667, 0.5], ["Cl", "4i", 0.1268, 0, 0.3802], ["Cl", "4i", 0.2891, 0, 0.8814], ["Cl", "8j", 0.2038, 0.1643, 0.1186], ["Cl", "8j", 0.1266, 0.3333, 0.3798]], "relaxed_in": "r²SCAN+U+rVV10 (U = 1.7 eV on Mn)", "starting_structure": "a guess, made by putting other elements into another crystal's structure, and relaxing or resizing it with learned potentials"}, "values": {"band_gap_eV": 4.63, "gap_type": null, "least_direct_gap_eV": null, "sizes_of_the_largest_moments_within_atomic_spheres_μB": {"Mn": 4.51}}, "ground_state": {"method": "r²SCAN+U+rVV10", "program": "dft", "energy_above_hull_meV_per_atom": 1, "band_gap_eV": 3.89, "magnetic_order": "ferrimagnetic", "kind_of_order_is_decided_in_this_method": false}, "notes_on_the_results": {"notes": ["The remaining notes are on the crystal's structure and ground state.", "The magnetic order is undecided, since the lowest states are too close to rank with confidence."], "on_the_method": {"known_error": "We have no test on such salts of divalent manganese, and in our tests on ten ionic halides without moments, to which it gave 4 to 6 eV, HSE06 was 1.1 to 2.6 eV narrower than the measured band gap."}}, "run_times": {"this_property": ["HSE06 single point with band energies (18 atoms, 12 k-points, bands at 6 k-points, spin-polarised): 84 s on 16 vCPUs (Intel Xeon)."]}}